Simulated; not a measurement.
{"formula": "GeSiO4", "space_group": "I-4", "property": "band gap's change with temperature", "method": {"name": "the non-adiabatic theory of Allen, Heine and Cardona, with r²SCAN's electrons and harmonic phonons from displaced atoms in a supercell, and a learned potential's thermal expansion", "program": "VASP 6.6.1, with our DFT code for the Born charges, the electronic permittivity and the expansion's effect on the gap; UPET 0.3.1 for the learned potentials; phonopy 4.13.0 to test the phonons; and our own scripts for the force constants, the longest polar waves, Fröhlich's estimate and the expansion", "known_error": "In our tests on tetrahedral group IV, III–V and II–VI semiconductors, 12 slopes near 300 K were typically 12% off measurement, mostly too gentle, and 15 zero-point shifts 40% off (most against the values in Miglio et al., arXiv:2011.12765), mostly too large in size, but other crystals may err far more: in LiH the method missed nearly all of the gap's measured fall from 0 to 300 K."}, "notes": ["Each shift, and each change of the cell, is from the static crystal, whose atoms are at rest. A band edge's shift is positive upward in energy. The edges' wave vectors are the ground state's, and a real or warm crystal may order its valleys otherwise. Excitons, spin–orbit coupling and the phonons' anharmonicity are left out.", "The thermal expansion is by the quasi-harmonic approximation to first order, in the learned potential PET-OMAD, on a structure that the potential relaxed and DFT didn't. Its strains are put on the cell that is given, and DFT gives their effect on the gap.", "Such potentials' expansions are typically 10 to 20% off measurement, and sometimes far more, and they often err on which axis expands more.", "The phonons were calculated in one supercell, of 48 atoms and with one wave vector for its electrons, and interpolated to a mesh of 18×18×18, with a correction for longer polar waves.", "A broadening of the levels by 20 meV leaves the polar phonons' part of the slope unsure by about 20%, and usually too steep.", "The interpolation has the atoms' dipoles but not their quadrupoles, which overstates the piezoelectric coupling to sound, and can steepen the gap's fall by a few hundredths of a meV/K.", "Fröhlich's binding, αħω, is what the field of the polar phonons alone would give a carrier at its band edge, and is only for comparison. Its mass is the square of the mean of √m over directions and over the edge's bands, a polar phonon's energy from the edge.", "A band edge's k is in the reciprocal vectors of the cell that is given.", "The gap at 300 K is the ground state's gap plus the shift, so it has that gap's error.", "The remaining notes are on the crystal's structure and ground state.", "The gap in r²SCAN is typically 20 to 30% too narrow, by our tests."], "caution": "Some of these results are doubtful; see the notes after them.", "structure": {"cell": {"a": 4.965, "c": 7.439}, "sites": [["Ge", "2a", 0, 0, 0], ["Si", "2c", 0, 0.5, 0.25], ["O", "8g", 0.1288, 0.2606, 0.1294]], "relaxed_in": "r²SCAN", "starting_structure": "a calculated one from the Alexandria database"}, "values": {"slope_at_300_K_meV_per_K": -1.43, "zero_point_shift_meV": -844, "shift_at_300_K_meV": -1115, "change_from_0_to_300_K_meV": -271, "band_gap_at_300_K_in_r²SCAN_eV": 4.47, "by_vibrations_at_a_fixed_lattice": {"slope_at_300_K_meV_per_K": -1.39, "zero_point_shift_meV": -826, "shift_at_300_K_meV": -1092}, "by_thermal_expansion": {"slope_at_300_K_meV_per_K": -0.04, "zero_point_shift_meV": -18, "shift_at_300_K_meV": -22}, "valence_edge_at_a_fixed_lattice": {"at": "a point near k = (0.37, 0.28, 0.02)", "slope_at_300_K_meV_per_K": 0.85, "zero_point_shift_meV": 577, "shift_at_300_K_meV": 742}, "conduction_edge_at_a_fixed_lattice": {"at": "Γ", "slope_at_300_K_meV_per_K": -0.54, "zero_point_shift_meV": -248, "shift_at_300_K_meV": -350}, "frohlich_coupling": {"hole": 7.8, "electron": 1.9}, "frohlich_binding_meV": {"hole": 633, "electron": 153}, "frohlich_mass_m_e": {"hole": 9.2, "electron": 0.54}, "mean_electronic_permittivity": 2.4, "mean_static_permittivity": 4.3, "mean_polar_phonon_meV": 81, "mean_phonon_meV": 62, "rms_displacement_along_one_axis_pm": {"O": {"0 K": 6.1, "300 K": 11.1}, "Si": {"0 K": 4.3, "300 K": 8.6}, "Ge": {"0 K": 3.8, "300 K": 8.6}}, "volume_change_in_a_learned_potential_percent": {"0 K": 0.91, "300 K": 1.29}, "axes_change_at_300_K_in_a_learned_potential_percent": {"a": 0.69, "c": -0.09}}, "ground_state": {"method": "r²SCAN", "program": "our DFT code", "energy_above_hull_meV_per_atom": 50, "band_gap_eV": 5.59, "magnetic_order": "none"}, "notes_on_the_results": {"notes": ["A second learned potential, PET-MAD, gives its own expansion, likewise of a structure that it relaxed, which moves the gap by −17 meV at 0 K and −16 meV at 300 K, with a slope of −0.016 meV/K.", "Halving that mesh moves the shifts at 0 and 300 K by 8 and 1 meV, and the slope by 0.04 meV/K.", "Another valley lies close to the valence edge, and may shift differently.", "A hole couples so strongly that it may well trap itself, which this theory leaves out.", "The valence edge's shift was taken 0.08 Å⁻¹ from it, at the nearest point that the sums' meshes hold, which makes it less sure.", "In VASP's runs for the vibrations, the gap between the wave vectors of the ground state's edges is 5.52 eV before any shift."]}, "run_times": {"this_property": ["Our DFT code, r²SCAN single point, 8 runs (6 atoms): from 5 s (5×5×5 k-mesh) to 10 s (432 k-points) on 4 vCPUs (AMD EPYC), summing to 62 s.", "Our DFT code, r²SCAN DFPT permittivity and Born charges with their ground state (6 atoms, 5×5×5 k-mesh, further k-points of its own for the field's response): 8 s on 4 vCPUs (Intel Xeon 6975P-C).", "The learned potential PET-OMAD, relaxation, and quasi-harmonic phonons in supercells (6-atom unit cell): 59 s on 4 vCPUs (Intel Xeon).", "Our DFT code, r²SCAN single point with band energies, 7 runs (6 atoms, 5×5×5 k-mesh, bands at 43 k-points): 6 to 8 s each on 4 vCPUs (AMD EPYC), summing to 50 s.", "The learned potential PET-MAD, relaxation, and quasi-harmonic phonons in supercells (6-atom unit cell): 72 s on 4 vCPUs (Intel Xeon).", "Our DFT code, r²SCAN single point with band energies, 4 runs (6 atoms, 5×5×5 k-mesh): from 4 s (bands at 3 k-points) to 6 s (bands at 10 k-points) on 4 vCPUs (AMD EPYC), summing to 20 s."]}}